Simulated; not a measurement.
{"formula": "Ag5(AsO4)F2", "space_group": "Amm2", "property": "band gap under pressure", "method": {"name": "r²SCAN, from cells of slightly less and more volume with the shape and atoms relaxed, at 0 K", "program": "dft", "known_error": "In our tests of r²SCAN on nine mostly stiff crystals without moments, the gap's dE/d ln V was on average 1.0 eV from the measured one and its dE/dP 7 meV per GPa, though a soft crystal's error per GPa can be many times that."}, "notes": ["The remaining notes are on the crystal's structure and ground state.", "r²SCAN puts Cu's and Ag's filled d levels too high, so such a compound's gap is typically 0.8 to 1.5 eV too narrow, and can close."], "caution": "Some of these results are doubtful; see the notes after them.", "structure": {"cell": {"a": 6.999, "b": 8.876, "c": 5.589}, "sites": [["Ag", "2a", 0, 0, 0], ["Ag", "8f", 0.2524, 0.1676, 0.3994], ["As", "2b", 0.5, 0, 0.8868], ["O", "4c", 0.3073, 0, 0.0715], ["O", "4e", 0.5, 0.1576, 0.7152], ["F", "4d", 0, 0.1876, 0.6691]], "relaxed_in": "r²SCAN", "starting_structure": "a calculated one from the Alexandria database"}, "values": {"gap_slope_with_pressure_meV_per_GPa": -4.0, "gap_slope_with_log_volume_eV": 0.25, "least_direct_gap_slope_with_log_volume_eV": 1.06, "hydrostatic_bulk_modulus_GPa": 62.3}, "ground_state": {"method": "r²SCAN", "program": "dft", "energy_above_hull_meV_per_atom": 24, "band_gap_eV": 0.09, "magnetic_order": "none"}, "notes_on_the_results": {"notes": ["With 1% less and more volume (steps of 0.01 in ln V), and the shape and atoms relaxed, the pressure changes by +0.64 and −0.61 GPa, which is a bulk modulus of 62.3 GPa. Each 1% of volume changes a by 0.04%, b by 0.73% and c by 0.23%.", "The r²SCAN gap changes by −1 meV when squeezed and by +4 meV when stretched, so dE/d ln V is 0.25 eV and dE/dP is −4.0 meV per GPa. The two sides differ, so that slope is rough.", "The least direct gap changes by −11 meV when squeezed and by +10 meV when stretched, so its dE/d ln V is 1.06 eV and its dE/dP is −17.0 meV per GPa.", "Its elastic constants didn't settle whether the structure is mechanically stable, and these results are for it with its symmetry kept.", "A slope of under 1 eV in the volume is within the method's error, so even its sign is unsure."]}, "run_times": {"this_property": ["r²SCAN relaxation in a fixed cell, 8 runs (12 atoms, 480 k-points): from 15 s (1 step) to 42 s (6 steps) on 16 vCPUs (AMD EPYC), summing to 3.5 min.", "r²SCAN single point with band energies, 3 runs (12 atoms, 240 k-points, bands at 209 k-points): 22 to 25 s each on 16 vCPUs (AMD EPYC), summing to 70 s.", "Together these used 74 vCPU-minutes."]}}